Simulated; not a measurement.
{"formula": "Ba2Sr7Ca2", "space_group": "C2/m", "property": "relaxed structure and formation energy", "method": {"name": "r²SCAN", "program": "dft", "known_error": "On alloys and other crystals with few anions or none in our tests, it missed measured formation enthalpies by 0.05 eV per atom and volumes by 1.5% on average. Its competing phases and elements may have used any of our builds. Put on one zero, their energies agreed within 0.13 meV per atom in nine of ten, but about one magnetic run in fifty ended in another state."}, "notes": ["DFT took every step of the relaxation. No distortion of lower symmetry was looked for, except any that an order of spins or orbitals brings, so the crystal may be unstable against one.", "The states at the Fermi level are averaged over about 0.1 eV.", "A label such as Sr1 counts that element's sites, in the structure's order.", "Our list of phases has no other structure of this formula, so none was compared."], "structure": {"cell": {"a": 8.835, "b": 11.785, "c": 12.179, "beta": 94.1}, "sites": [["Ba", "4g", 0, 0.271, 0], ["Sr", "2c", 0, 0, 0.5], ["Sr", "4i", 0.2779, 0, 0.1977], ["Sr", "8j", 0.1208, 0.3023, 0.3551], ["Ca", "4i", 0.1737, 0, 0.8429]], "relaxed_in": "r²SCAN", "before_relaxation": {"source": "a calculated one from the Alexandria database", "space_group": "C2/m", "cell": {"a": 9.073, "b": 11.396, "c": 11.768, "beta": 97.15}, "sites": [["Ba", "4g", 0, 0.2852, 0], ["Sr", "2c", 0, 0, 0.5], ["Sr", "4i", 0.2631, 0, 0.2119], ["Sr", "8j", 0.1155, 0.3099, 0.3578], ["Ca", "4i", 0.1643, 0, 0.8462]]}}, "values": {"formation_energy_eV_per_atom": null, "energy_above_hull_meV_per_atom": null, "cohesive_energy_eV_per_atom": 1.84, "band_gap_eV": 0.0, "states_at_fermi_level_per_eV_per_atom": 0.62, "unenhanced_sommerfeld_coefficient_mJ_per_K2_per_mol_of_atoms": 1.45, "density_g_per_cm3": 2.54, "volume_Å3_per_atom": 57.49, "magnetic_order": "antiferromagnetic", "kind_of_order_is_decided_in_this_method": true, "net_moment_μB_per_formula_unit": 0.0, "dimensions_of_bonding": 3, "is_polar": false, "nearest_neighbours_Å": {"Sr–Ca": 3.89, "Ba–Ca": 4.08, "Sr–Sr": 4.15}, "neighbours": {"Ba": "4 Ca (2 at 4.08 and 2 at 4.30 Å), 6 Sr (2 at 4.20, 2 at 4.40 and 2 at 4.60 Å) and 2 Ba at 4.44 Å [distorted cuboctahedron]", "Sr1": "10 Sr (4 at 4.15, 4 at 4.35 and 2 at 4.57 Å) and 2 Ca at 4.34 Å", "Sr2": "2 Ca at 3.99 and 4.35 Å, 5 Sr (2 at 4.18, 2 at 4.32 and 1 at 4.57 Å) and 4 Ba (2 at 4.20 and 2 at 4.60 Å)", "Sr3": "1 Ca at 3.89 Å, 9 Sr at 4.15 to 4.66 Å and 1 Ba at 4.40 Å", "Ca": "5 Sr at 3.89 to 4.35 Å and 4 Ba (2 at 4.08 and 2 at 4.30 Å)"}, "lowest_mixture_of_other_formulas": null, "energy_above_that_mixture_meV_per_atom": null}, "notes_on_the_results": {"notes": ["The hull is built from a list of measured and predicted phases of these elements, in the same method. Most of those were relaxed by a learned potential and then loosely by DFT, which in a few left the potential's cell as it was. Unlike the crystal, the competing phases and elements weren't searched for opposed orders of spins that no one atom holds, which could lower some of them.", "The formation energy is relative to bcc Ba, fcc Sr (ferromagnetic in r²SCAN, unlike the real metal; the moments lower that metal by about 8 meV per Sr atom) and fcc Ca. The magnetic state that is counted for Sr and Ba may not be the lowest in this method, and a lower one would raise the formation energy.", "Each spin is spread over several atoms or lies between them. The spin density's absolute value adds up to 5.70 μB per formula unit, and the moments within atomic spheres, without their signs, to 0.25. The state that counts as parallel spins has a net moment of 0.54 μB per formula unit, though part of that state's own spin density is opposed, so that its absolute value adds up to 5.15. DFT often gives a metal weak moments that the real one lacks, so this one's may not be real."]}, "run_times": {"relaxation_and_ground_state": ["The learned potential PET-MAD, first guess at the structure, which DFT may not use (11 atoms): 15 s on 4 vCPUs (AMD EPYC).", "r²SCAN single point, 4 runs (11 atoms): from 17 s (63 k-points, light settings) to 72 s (18 k-points, spin-polarised) on 4 vCPUs (AMD EPYC), summing to 2.7 min.", "r²SCAN single point, 32 runs (spin-polarised): from 21 s (22 atoms, 9 k-points) to 2.3 min (22 atoms, 48 k-points, light settings) on 16 vCPUs (AMD EPYC), summing to 28 min.", "r²SCAN relaxation, 15 runs: from 14 s (11 atoms, 144 k-points, 2 steps) to 10 min (22 atoms, 36 k-points, spin-polarised, 13 steps) on 16 vCPUs (AMD EPYC), summing to 40 min.", "r²SCAN single point, 16 runs (spin-polarised): from 18 s (11 atoms, 32 k-points, light settings) to 5.9 min (22 atoms, 72 k-points) on 16 vCPUs (Intel Xeon), summing to 22 min.", "r²SCAN relaxation, 2 runs (11 atoms, spin-polarised): 3.6 min (60 k-points, 8 steps) and 4.9 min (144 k-points, 2 steps) on 16 vCPUs (Intel Xeon).", "r²SCAN single point with band energies (11 atoms, 144 k-points, bands at 129 k-points, spin-polarised): 8.6 min on 16 vCPUs (Intel Xeon).", "Together these used 29 vCPU-hours."]}}